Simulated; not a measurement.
{"formula": "KAlP2S7", "space_group": "C2", "property": "electric field gradients and quadrupole couplings", "method": {"name": "r²SCAN", "program": "dft", "known_error": "In our tests on 74 crystals, 83 quadrupole couplings of various elements lay typically 10% from the measured ones, and within 25% four times in five, though small ones can be far off."}, "notes": ["The gradients are for atoms at rest. Vzz is the tensor's principal value of largest size. A coupling is the size of eQVzz/h, for the isotope's tabulated quadrupole moment Q (Stone, IAEA, INDC(NDS)-0833, 2021). A site's number counts its element's sites in the structure's order.", "The remaining notes are on the crystal's structure and ground state.", "The gap in r²SCAN is typically 20 to 30% too narrow, by our tests."], "structure": {"cell": {"a": 8.559, "b": 9.685, "c": 6.43, "beta": 97.01}, "sites": [["K", "2a", 0, 0, 0], ["Al", "2b", 0, 0.602, 0.5], ["P", "4c", 0.2029, 0.2561, 0.5758], ["S", "2b", 0, 0.1276, 0.5], ["S", "4c", 0.147, 0.4299, 0.7236], ["S", "4c", 0.1631, 0.6298, 0.2235], ["S", "4c", 0.1805, 0.7733, 0.6773]], "relaxed_in": "r²SCAN", "starting_structure": "a calculated one from the Open Quantum Materials Database"}, "values": {"sites": {"K": {"Vzz_1e21_V_per_m2": 1.34, "asymmetry": 0.53, "isotope": "39K", "quadrupole_coupling_size_MHz": 1.96, "highest_NQR_line_MHz": 1.02}, "Al": {"Vzz_1e21_V_per_m2": -0.72, "asymmetry": 0.33, "Vzz_axis": "at 18° to its shortest bond (to S)", "isotope": "27Al", "quadrupole_coupling_size_MHz": 2.56, "highest_NQR_line_MHz": 0.752}, "P": {"Vzz_1e21_V_per_m2": 3.21, "asymmetry": 0.17}, "S1": {"Vzz_1e21_V_per_m2": -20.0, "asymmetry": 0.64, "isotope": "33S", "quadrupole_coupling_size_MHz": 33.5, "highest_NQR_line_MHz": 17.9}, "S2": {"Vzz_1e21_V_per_m2": 19.0, "asymmetry": 0.41, "isotope": "33S", "quadrupole_coupling_size_MHz": 31.9, "highest_NQR_line_MHz": 16.4}, "S3": {"Vzz_1e21_V_per_m2": 18.3, "asymmetry": 0.39, "isotope": "33S", "quadrupole_coupling_size_MHz": 30.7, "highest_NQR_line_MHz": 15.7}, "S4": {"Vzz_1e21_V_per_m2": 18.8, "asymmetry": 0.41, "isotope": "33S", "quadrupole_coupling_size_MHz": 31.6, "highest_NQR_line_MHz": 16.2}}}, "ground_state": {"method": "r²SCAN", "program": "dft", "energy_above_hull_meV_per_atom": 0, "magnetic_order": "none"}, "notes_on_the_results": {"notes": ["By Löwdin's projections, Al's p orbital along the axis of Vzz holds 0.57 electrons, and the two across it 0.56 each on average. These counts move charge from anions to cations, so they compare only between sites with like neighbours, and to about 0.03 electron. In our tests an imbalance of under 0.2 electron followed the gradient poorly."]}, "run_times": {"this_property": ["r²SCAN single point with electric field gradients (11 atoms, 150 k-points): 21 s on 4 vCPUs (Intel Xeon).", "r²SCAN single point (11 atoms, 150 k-points): 36 s on 4 vCPUs (Intel Xeon).", "Together these used 3.8 vCPU-minutes."]}}